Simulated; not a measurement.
{"film": "amorphous In–Ga oxide (In:Ga = 2:1)", "defect": "an oxygen vacancy", "method": "Plane-wave PAW DFT in VASP 6.6.1, with the potentials In_d, Ga_d_GW, Zn, O and H, at 450 eV, in a periodic amorphous cell of about 72 metal atoms, made self-consistent at the one k-point (¼, ¼, ¼). Each run begins with a rough one in PBEsol, which in a charged cell gives a BRMIX warning, as it starts from neutral atoms. Every run is a single point at a structure that r²SCAN relaxed in our DFT code, in a cell that a learned potential had quenched. A defect's structure is a minimum from a search about one site. It needn't be the lowest there, nor its charge the stable one. The cell has one defect for about 100 O, and a uniform background cancels any charge. Its O are matched to the perfect film's by the least movement, which also names any vacant site, and a distance from the defect is from the nearest of that site and its H. r²SCAN and LAK are meta-GGAs, and HSE06 is a screened hybrid. A quadrupole coupling, as NMR sees it, is C_Q = eQV_zz/h, where V_zz is the largest principal value in size of the electric field gradient at the nucleus, with the atoms at rest and no spin. η is that tensor's asymmetry, from 0 to 1, and near 1 the sign of C_Q means little. Q is 2.85783 for ²H, −25.58 for ¹⁷O, 772 for ¹¹⁵In, 107 for ⁷¹Ga and 122 for ⁶⁷Zn, in mb (Pyykkö, Mol. Phys. 116, 1328, 2018), the last good to 8%. The cores are frozen, so their polarisation is left out. The atoms described are any H, any hydroxyl's O, the nearest metal to any H on metal and, where electrons are trapped, the nearby metal or pair of metals whose spheres gain most s electrons in r²SCAN. Beside an H, those must also match the metals that hold the electrons in our DFT code. If that leaves no O or no metal, the most changed one is added, which is that within 4 Å whose 1s level the defect moves most, up or down. In, Ga and Zn count as bonded to O within 2.65, 2.35 and 2.5 Å, and to H within 2.45, 2.2 and 2.25, and H to O within 1.3.", "film's_making": "The film is modelled by 8 cubic, periodic and stoichiometric cells of 180 atoms, with no surface and no hydrogen of their own. A learned potential cooled each from a melt, at 10 K/ps from 1,900 to 700 K, at no pressure. r²SCAN relaxed the cells to zero pressure, though a cube keeps a shear stress of about 1 GPa, and aged them: it put a vacancy (neutral, and +2) or a proton at each O, or a hydride beside each metal atom, relaxed, undid that and relaxed again, and kept any form that was over 0.04 eV lower with no O–O or metal–metal bond. A wider search can still find lower ones. A sputtered or ALD film isn't made so, and its structure may differ.", "known_errors": "Against PySCF's r²SCAN with all electrons in 11 small molecules, the gradients at In, Ga and Zn were on average 10 to 12% too small with the usual potentials, and 2 to 4% with semicore ones, which free the next s and p shells. With either they were about 4% too small at O, and 3% too large at H. In four cells of amorphous InGaZnO₄, semicore potentials raised In's by 10%, Ga's by 9% and Zn's by 4%. No value here is corrected for that. In five defects' cells with the usual potentials, a cutoff of 600 eV or four k-points moved an element's in r²SCAN by under 1% on average. No larger cell was tried, and no second code has repeated a film.", "lab_check": "Against seven measured couplings of Zn, Ga and O in crystalline oxides and hydroxides, r²SCAN's median miss was 20%, which misses our bar of 15%, LAK's 20% and HSE06's 18%. r²SCAN's were 20 to 26% too small at three Ga, 43% at the one Zn, and up to 17% too large at three O. With semicore potentials, which we tried afterwards, its median miss was 18%. We found none at In or H, or in a film.", "series": "Quadrupole couplings: oxygen vacancies in amorphous In–Ga oxide (In:Ga = 2:1)", "cell": {"name": "cell 8, site 176", "atoms_with_no_defect": "In48 Ga24 O108", "side_Å": 13.11, "film's_density_g/cm³": 6.44}, "charge": "+2", "metals_about_the_vacant_site_in_the_perfect_film": "In2Ga", "atoms_within_4_Å_of_the_defect_or_described_below,_by_their_numbers_in_this_cell,_xyz_in_Å": "the vacant site: 0.00 0.00 0.00; O 119: -1.77 0.17 0.73; Ga 50: -1.30 -1.51 0.02; O 134: -0.14 -1.59 -1.41; In 15: 1.31 0.35 1.88; In 19: 0.56 0.04 -2.49; O 158: 2.46 1.27 0.28; Ga 68: -1.46 1.86 1.69; O 125: -0.49 -2.80 1.05; O 153: -1.03 1.51 -2.45; O 89: -0.40 0.67 3.01; O 73: 2.01 -1.54 2.22; O 100: 1.50 2.07 -2.34; O 87: -2.14 2.85 0.21; O 155: -3.03 -1.83 -0.54; O 132: 0.11 2.92 2.09; Ga 53: 2.17 2.88 -0.79; O 159: 2.58 -0.34 -2.65; In 7: -3.73 0.10 -0.14; In 23: 1.63 -3.27 0.86; O 108: 2.73 -2.48 -0.73; In 26: 3.72 -0.56 -0.89", "about_this_form": ["The perfect film here is a lower form of the cell, to which the search for this defect led."], "nuclei": [{"nucleus": "¹⁷O of atom 134", "is": "the most changed O within 4 Å", "neighbours_(and_how_many_O_each_metal_has)": "Ga at 1.84 Å (4 O), In at 2.08 Å (5 O), In at 2.19 Å (5 O)", "from_the_defect_Å": 2.13, "in_the_perfect_film": "Ga at 1.84 Å (4 O), In at 2.06 Å (5 O), In at 2.10 Å (6 O)", "moved_from_there_Å": 0.55, "in_the_perfect_film_in_r²SCAN": {"C_Q_MHz": 5.59, "η": 0.39}, "C_Q_MHz": {"r²SCAN": 6.11, "LAK": 5.75, "HSE06": 6.35}, "η": {"r²SCAN": 0.09, "LAK": 0.07, "HSE06": 0.1}}, {"nucleus": "¹¹⁵In of atom 15", "is": "the most changed metal within 4 Å", "neighbours": "O at 2.06, 2.06, 2.07 and 2.17 Å; nearest metal Ga at 3.15 Å", "from_the_defect_Å": 2.32, "in_the_perfect_film": "O at 2.08, 2.10, 2.12, 2.15 and 2.29 Å; nearest metal Ga at 3.17 Å", "moved_from_there_Å": 0.25, "in_the_perfect_film_in_r²SCAN": {"C_Q_MHz": -184, "η": 0.66}, "C_Q_MHz": {"r²SCAN": 213, "LAK": 209, "HSE06": 229}, "η": {"r²SCAN": 0.33, "LAK": 0.32, "HSE06": 0.35}}], "other_atoms_within_4_Å": {"columns": "the atom (and its neighbours), its distance from the defect in Å, C_Q in MHz in the perfect film in r²SCAN, the same here in r²SCAN, LAK and HSE06, and η here in r²SCAN", "rows": ["O 119 (InGa2) 1.92 5.33 5.82 5.41 6.07 0.44", "Ga 50 (4 O) 1.99 10.2 -13.5 -13.5 -14.1 0.78", "In 19 (5 O, was 6 O) 2.55 238 240 239 252 0.51", "O 158 (In3Ga) 2.78 -2.96 -3.95 -3.77 -4.11 0.41", "Ga 68 (5 O) 2.90 -13.6 10.5 10.5 10.8 0.87", "O 125 (InGa2) 3.03 5.18 5.15 4.74 5.43 0.18", "O 153 (In4) 3.05 -2.12 2.02 1.85 2.08 0.81", "O 89 (In3Ga) 3.11 2.94 3.21 3.01 -3.33 0.97", "O 73 (In4) 3.37 1.73 -2.62 -2.43 -2.77 0.85", "O 100 (In3Ga) 3.47 -2.26 -2.36 -2.22 -2.44 0.43", "O 87 (In2Ga, was In3Ga) 3.57 4.62 4.37 4.01 4.62 0.62", "O 155 (In2Ga) 3.58 5.36 3.94 3.65 4.13 0.17", "O 132 (InGa2) 3.59 4.24 -3.84 -3.62 4.02 0.97", "Ga 53 (5 O) 3.69 -7.7 -8.0 -8.1 -8.3 0.20", "O 159 (In4) 3.71 3.89 3.77 3.53 3.95 0.40", "In 7 (5 O, was 6 O) 3.73 295 287 284 304 0.61", "In 23 (6 O) 3.75 -263 -228 -226 -242 0.64", "O 108 (In3) 3.76 6.61 6.22 5.84 6.52 0.31", "In 26 (6 O) 3.87 -229 -222 -221 -235 0.56"]}, "run_times": ["r²SCAN ground state, with core levels and field gradients, in VASP, 2 runs (179 to 180 atoms): 828 to 912 s each on 16 vCPUs (AMD EPYC, Intel Xeon).", "LAK ground state, with core levels and field gradients, in VASP (179 atoms): 859 s on 16 vCPUs (AMD EPYC).", "HSE06 ground state, with core levels and field gradients, in VASP (179 atoms): 3,623 s on 16 vCPUs (AMD EPYC)."]}